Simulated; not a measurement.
{"formula": "Cu3(SeO3)2I2", "space_group": "C2/m", "property": "altermagnetism and spin splitting", "method": {"name": "r²SCAN+U+rVV10 (U = 3 eV on Cu)", "program": "dft", "known_error": "Its classing of a given order agreed with a second analysis for all 137 antiferromagnets in our tests, so it is as sure as the calculated order and structure."}, "notes": ["These values belong to the calculated collinear order, which may well not be the real one, and another order would have others.", "The values leave out spin–orbit coupling.", "The remaining notes are on the crystal's structure and ground state.", "In our tests on ten oxides and oxychlorides of divalent Cu, the gap in r²SCAN with a U missed measured ones by 0.4 eV on average, and was from 1.0 too narrow to 0.4 too wide.", "With spin–orbit coupling a gap in r²SCAN+U+rVV10 is usually too narrow, so it needn't be nearer the real one than the gap without.", "r²SCAN+U+rVV10 can choose the wrong magnetic order, or give one to a crystal that really has none."], "caution": "The crystal's structure or ground state is in some doubt; see the notes after the results.", "values": {"is_altermagnet": false, "largest_spin_moment_within_a_sphere_μB": 0.63}, "structure": {"cell": {"a": 9.005, "b": 6.214, "c": 8.879, "beta": 103.9}, "sites": [["Cu", "2a", 0, 0, 0], ["Cu", "4i", 0.3942, 0, 0.1285], ["Se", "4i", 0.1845, 0, 0.7823], ["I", "4i", 0.2704, 0, 0.3604], ["O", "4i", 0.3648, 0, 0.8893], ["O", "8j", 0.0988, 0.1911, 0.8817]], "relaxed_in": "r²SCAN+U+rVV10 (U = 3 eV on Cu)", "starting_structure": "a calculated one, made by putting other elements into a structure from the Materials Project or the Crystallography Open Database and relaxing it with the learned potential PET-OMat"}, "ground_state": {"method": "r²SCAN+U+rVV10", "program": "dft", "energy_above_hull_meV_per_atom": 38, "magnetic_order": "antiferromagnetic"}, "notes_on_the_results": {"notes": ["In the calculated order, spins are parallel out to 3.46 Å, and opposed in all of the Cu1–Cu2 pairs at 3.52 Å and in all of the Cu2–Cu2 pairs at 4.33 Å. An element's sites are numbered as they come in the structure. The real crystal's pattern can be another.", "It isn't an altermagnet, since a translation takes one spin's atoms to the other's, which makes the two spins' bands the same at every k-point. None of the orders that were searched is one.", "The remaining notes are on the crystal's structure and ground state.", "The ground state's band edges weren't searched for again with spin–orbit coupling, so its gap with that may be too wide."]}}